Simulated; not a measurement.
{"formula": "Sr3Rh3P2", "space_group": "Pnma", "property": "relaxed structure and formation energy", "method": {"name": "r²SCAN", "program": "dft", "known_error": "On compounds other than oxides and halides in our tests, it missed measured formation enthalpies by 0.06 eV per atom and volumes by 1.6% on average. Its competing phases and elements may have used any of our builds. Put on one zero, their energies agreed within 0.13 meV per atom in nine of ten, but about one magnetic run in fifty ended in another state."}, "notes": ["A learned potential took the relaxation's first steps, and DFT finished it. No distortion of lower symmetry was looked for, except any that an order of spins or orbitals brings, so the crystal may be unstable against one.", "The hull is built from a list of measured and predicted phases of these elements, in the same method. Most of those were relaxed by a learned potential and then loosely by DFT, which in a few left the potential's cell as it was.", "In our tests the cohesive energies of 22 transition metals missed by 0.4 eV per atom on average, and a compound carries its elements' errors in proportion.", "The states at the Fermi level are averaged over about 0.1 eV.", "A label such as Sr1 counts that element's sites, in the structure's order.", "The formation energy is relative to fcc Sr (ferromagnetic in r²SCAN, unlike the real metal; the moments lower that metal by about 8 meV per Sr atom), fcc Rh and black P (measured enthalpies usually start from red P or else from white P, which lies higher).", "Our list of phases has no other structure of this formula, so none was compared."], "values": {"formation_energy_eV_per_atom": -0.884, "energy_above_hull_meV_per_atom": 42, "cohesive_energy_eV_per_atom": 4.44, "band_gap_eV": 0.0, "states_at_fermi_level_per_eV_per_atom": 0.35, "unenhanced_sommerfeld_coefficient_mJ_per_K2_per_mol_of_atoms": 0.82, "density_g_per_cm3": 6.22, "volume_Å3_per_atom": 21.15, "magnetic_order": "none", "dimensions_of_bonding": 3, "is_polar": false, "nearest_neighbours_Å": {"Rh–P": 2.37, "Sr–Rh": 2.76}, "neighbours": {"Sr1": "4 Rh (1 at 2.76, 1 at 2.79 and 2 at 3.13 Å, the nearest two 129° apart), 4 P (2 at 3.22 and 2 at 3.34 Å) and 4 Sr (2 at 3.61 and 2 at 3.69 Å) [1 more Rh at 3.60 Å]", "Sr2": "7 Rh at 2.93 to 3.43 Å, 4 P at 3.06 to 3.44 Å and 3 Sr (1 at 3.57, 1 at 3.61 and 1 at 3.69 Å)", "Rh1": "2 P at 2.48 Å (138° apart) and 6 Sr (2 at 2.76 to 2.79 and 4 at 3.22 to 3.32 Å)", "Rh2": "3 P (1 at 2.37, 1 at 2.38 and 1 at 2.42 Å), 1 Rh at 2.84 Å and 6 Sr at 2.93 to 3.43 Å [RhP₃ trigonal plane]", "P": "4 Rh at 2.37 to 2.48 Å and 5 Sr at 3.06 to 3.34 Å"}, "lowest_mixture_of_other_formulas": [{"formula": "SrRhP", "space_group": "P2_13", "share_of_atoms": 0.75, "formation_energy_eV_per_atom": -1.155, "structure_is_by_analogy": true}, {"formula": "SrRh2", "space_group": "Fd-3m", "share_of_atoms": 0.141, "formation_energy_eV_per_atom": -0.278, "structure_is_from": "the Materials Project"}, {"formula": "Sr5Rh2", "space_group": "C2/c", "share_of_atoms": 0.109, "formation_energy_eV_per_atom": -0.195, "structure_is_from": "Alexandria"}], "energy_above_that_mixture_meV_per_atom": 42}, "structure": {"cell": {"a": 7.812, "b": 14.716, "c": 5.888}, "sites": [["Sr", "4c", 0.1658, 0.25, 0.0917], ["Sr", "8d", 0.0189, 0.1091, 0.6298], ["Rh", "4c", 0.322, 0.25, 0.517], ["Rh", "8d", 0.1439, 0.0379, 0.1135], ["P", "8d", 0.1413, 0.5929, 0.8748]], "relaxed_in": "r²SCAN", "before_relaxation": {"source": "a calculated one from the Alexandria database", "space_group": "Pnma", "cell": {"a": 7.855, "b": 14.81, "c": 5.908}, "sites": [["Sr", "4c", 0.1695, 0.25, 0.0911], ["Sr", "8d", 0.0209, 0.1092, 0.6286], ["Rh", "4c", 0.3228, 0.25, 0.5236], ["Rh", "8d", 0.1464, 0.0376, 0.113], ["P", "8d", 0.139, 0.5939, 0.875]]}}, "notes_on_the_results": {"notes": ["Through its 4 P, Sr1 shares edges with 4 Sr and 4 Rh, and corners with 12 Sr (Sr–P–Sr 67 to 127°) and 8 Rh. Through its 4 P, Sr2 shares edges with 3 Sr and 4 Rh, and corners with 14 Sr (Sr–P–Sr 67 to 141°) and 8 Rh. Through its 2 P, Rh1 shares edges with 2 Sr, and corners with 8 Sr and 6 Rh (Rh–P–Rh 115 to 124°). Through its 3 P, Rh2 shares edges with 5 Sr and 1 Rh, and corners with 8 Sr and 7 Rh (Rh–P–Rh 96 to 124°).", "No lower state came from starting with parallel or opposed spins."]}, "run_times": {"relaxation_and_ground_state": ["The learned potential PET-MAD, first guess at the structure, which DFT may not use (32 atoms): 6 s on 4 vCPUs (AMD EPYC).", "r²SCAN single point, 13 runs: from 11 s (32 atoms, 18 k-points, spin-polarised) to 68 s (32 atoms, 48 k-points, spin-polarised, light settings) on 16 vCPUs, summing to 7.5 min.", "r²SCAN relaxation (32 atoms, 60 k-points, 5 steps): 50 s on 16 vCPUs (Intel Xeon).", "r²SCAN single point with band energies (32 atoms, 105 k-points, bands at 84 k-points): 30 s on 16 vCPUs (AMD EPYC).", "Together these used 2.4 vCPU-hours."]}}